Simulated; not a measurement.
{"formula": "AsTe3", "space_group": "Cmmm", "property": "optical response and colour of a metal", "method": {"name": "r²SCAN+rVV10", "program": "dft", "known_error": "In our tests on 21 metals, its reflectance near 633 nm missed the measured one by 4 percentage points in the median, but by 19 to 28 in copper, TiN and AuAl₂, and in an earlier test by 38 in VN."}, "notes": ["The spectrum is that of independent particles, without local fields or spin–orbit coupling. The free electrons' damping isn't calculated, but taken as 0.1 eV. The transitions between bands are smeared by 0.1 eV, and their lifetimes, which would smooth peaks and dips, are left out.", "A reflectance is a flat surface's at normal incidence, and the colour is that of its mirror reflection in daylight. They and ε are means over polarisations. The film is free-standing and has that mean ε, and the sunlight is AM1.5G. The sphere is far smaller than the wavelength, and a value for a range is a mean over photon energy.", "The lowest plasmon is taken as the first energy at which ε₁ rises through zero with an ε₂ under 2, or under 5 if that zero is sharp. The strongest peak of energy loss can lie far higher."], "values": {"unscreened_plasma_energy_of_free_electrons_eV": 10.15, "least_unscreened_plasma_energy_over_polarisations_eV": 9.62, "polarisation_of_plasmon_and_onset": "none, as they are those of the mean ε", "lowest_plasmon_eV": 5.67, "interband_onset_eV": null, "reflectance_percent": {"450 nm": 94, "550 nm": 95, "633 nm": 95, "650 nm": 95}, "permittivity_at_633_nm": {"ε1": -35, "ε2": 5.5}, "interband_ε2": {"0.5 eV": 127, "0.75 eV": 80, "1 eV": 30, "1.25 eV": 14, "1.5 eV": 8.3, "2 eV": 3.9, "3 eV": 1.5, "5 eV": 0.7}, "plasmonic_quality_−ε1/ε2_at_633_nm": 6.5, "colour_CIELAB": {"L*": 98, "a*": 0, "b*": 1, "C*": 1}, "sunlight_absorbed_by_an_opaque_piece_percent": 5, "daylight_through_a_10_nm_film_percent": 23, "width_of_hyperbolic_range_eV": 0.0, "absorption_of_a_small_sphere_in_water_um2_per_um3": {"400 to 700 nm": 2.9, "700 to 1350 nm": 0.42}, "mean_interband_ε2_from_800_to_2500_nm": 45}, "structure": {"cell": {"a": 6.117, "b": 8.798, "c": 4.24}, "sites": [["As", "2a", 0, 0, 0], ["Te", "2b", 0.5, 0, 0], ["Te", "4j", 0, 0.2319, 0.5]], "relaxed_in": "r²SCAN+rVV10", "starting_structure": "a calculated one from the Alexandria database"}, "ground_state": {"method": "r²SCAN+rVV10", "program": "dft", "energy_above_hull_meV_per_atom": 112, "magnetic_order": "none"}, "notes_on_the_results": {"notes": ["The free electrons' plasma energy is 10.15 eV (9.6 along a, 10.7 along b and 10.1 along c). With the transitions between bands, the lowest plasmon lies at 5.67 eV, where the mean ε₁ rises through zero and ε₂, with the free electrons' part, is 0.97. By axis, the lowest plasmons are: 5.67 eV along a, 5.77 eV along b and 5.58 eV along c.", "Up to 8 eV, the mean ε₂ of the transitions between bands has a local peak of 7.8 at 7.3 eV. It is already over 1 at 0.3 eV, the lowest energy that is looked at, so no onset is given. But it falls under 1 higher up. Counting only energies below 5 eV, it stays there longest from 3.67 eV, and that stretch ends at 5.77 eV. A clear window, in which it stays under 1 just above the plasmon, is looked for only where the plasmon lies under 5 eV.", "Between 0.5 and 5 eV, a small sphere of it in water absorbs with its most prominent peak at 4.60 eV, where its cross-section for each volume is 529 μm² per μm³ and ε is −3.9 + 0.71i for the polarisation that absorbs most. The sphere's plasmon needs ε₁ near −3.5 and a small ε₂.", "From 5.59 eV to 5.77 eV, ε₁ is negative for one polarisation and positive for another, and that is the widest of several such stretches. But to count as hyperbolic it has to be larger in size than ε₂ in both, and no such range is 0.05 eV wide. Within that stretch it comes nearest at 5.68 eV, where ε is 0.04 + 1.2i along a, −0.27 + 0.82i along b and 0.34 + 0.94i along c."]}, "run_times": {"this_property": ["r²SCAN+rVV10 single point with independent-particle optics (4 atoms, 490 k-points, 245-point k-mesh for the optics, 66 bands, k·p interpolation between the k-points): 67 s on 4 vCPUs (AMD EPYC)."]}}